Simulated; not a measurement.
{"formula": "AgMg2InS4", "space_group": "I-42m", "property": "point defect", "of": {"defect": "Mg on Ag's site"}, "method": {"name": "HSE06 supercell at one k-point, with the atoms held where r²SCAN left them after a search in PBEsol, and corrected for its size", "program": "VASP 6.6.1, with our DFT code for the band gap and the permittivities, and pydefect 0.10.1 for the correction", "known_error": "This sort of defect wasn't checked systematically, but donors' levels deeper than 0.1 eV were 0.3 eV from measured ones on average, and anion vacancies' 0.5 eV."}, "notes": ["Charges from +1 to −1 were calculated, in a supercell of 48 atoms whose images lie 10.8 Å apart. There, at one mean-value k-point, away from Γ, VASP relaxed eleven defect structures with PBEsol, and then, with r²SCAN, the best at each charge that the defect held. A relaxation stops, often at its first step in the second functional, once it is predicted to gain under 4 meV more in the first or 8 meV in the second, and that gain is counted. One that runs out of steps may have up to 50 meV left. The size correction (after Kumagai and Oba) uses a static permittivity of 7.4 to 7.6 by axis.", "Only the nearest neighbours are listed, so longer bonds may be left out.", "The remaining notes are on the crystal's structure and ground state.", "r²SCAN puts Cu's and Ag's filled d levels too high, so such a compound's gap is typically 0.6 to 1.1 eV too narrow, and can close."], "caution": "Some of these results are doubtful; see the notes after them.", "values": {"host_band_gap_eV": 2.82, "stable_charges": [1, 0], "further_charges_may_be_stable": true, "transition_levels": [{"charges": "+1/0", "above_valence_band_eV": 2.76, "below_conduction_band_eV": 0.06, "kind": "shallow donor"}]}, "structure": {"cell": {"a": 5.797, "c": 11.238}, "sites": [["Ag", "2a", 0, 0, 0], ["Mg", "4d", 0, 0.5, 0.25], ["In", "2b", 0, 0, 0.5], ["S", "8i", 0.2429, 0.2429, 0.3698]], "relaxed_in": "r²SCAN", "starting_structure": "a calculated one from the Alexandria database"}, "ground_state": {"method": "r²SCAN", "program": "our DFT code", "energy_above_hull_meV_per_atom": 15, "magnetic_order": "none"}, "notes_on_the_results": {"notes": ["VASP then ran HSE06 on two of the defect's structures and on the perfect cell, with the atoms held. Those are the states that were stable in r²SCAN or might become so, and the hybrid hasn't tested any other charge. The valence-band top is the perfect cell's highest level, moved by r²SCAN's step from its k-point to the true top, and the gap of 2.8 eV is HSE06's by our DFT code.", "As the Fermi level rises through the gap, the defect's charge goes from +1 to 0. (+1/0) is shallow: no deeper state of its electron was found, and a hydrogen-like model with a calculated band mass of 0.25 free-electron masses binds it by roughly 0.061 eV. No negative state was found to be stable in the gap (but no starting structure put a second electron into the first one's distortion).", "Counting from the valence-band top, the study from r²SCAN's energies, in the same gap, has (+1/0) at 2.67 eV. That study's energy at a charge of 0 isn't plain r²SCAN's, whose self-interaction tends to spread a carrier. The trapped electron's energy is taken from its orbital, as calculated in the same structure without that carrier. Not all of that study's levels are settled.", "At a charge of +1, it has 4 S at 2.47 Å, where Ag had 4 S at 2.57 Å.", "At a charge of −1 the extra electrons spread widely from each of the search's usual starting structures that settled in PBEsol, whose conduction band lies too low. So four distorted starting structures were relaxed again at a k-point where that band lies 0.51 eV higher. The lowest structure that kept those electrons localised was relaxed in r²SCAN at the usual k-point, and kept them there too.", "A shallow level's depth isn't the hybrid's own, since the model takes its mass and permittivity from the study in r²SCAN. HSE06 often makes so wide a gap too narrow, by a few tenths of an eV or, in the widest, by over 2 eV, so levels may lie further from one edge or both than is given, and one just inside the true gap may be missed."]}, "run_times": {"this_property": ["Our DFT code, r²SCAN single point (8 atoms, 75 k-points): 7 s on 4 vCPUs (AMD EPYC).", "Our DFT code, HSE06 single point (8 atoms, 75 k-points): 27 s on 16 vCPUs (AMD EPYC).", "Our DFT code, r²SCAN single point with band energies (8 atoms, 5×5×5 k-mesh, bands at 4 k-points): 8 s on 4 vCPUs (AMD EPYC).", "Our DFT code, r²SCAN DFPT Γ-point phonons, permittivity and Born charges with their ground state (8 atoms, 75 k-points, further k-points of its own for the field's response): 19 s on 16 vCPUs (AMD EPYC).", "pydefect, finite-size charge corrections, 15 runs: 2 to 4 s each on 4 vCPUs (AMD EPYC), summing to 36 s.", "Its runs, timed or not, include those on the perfect crystal, and the semilocal search for the defect's structures."]}}